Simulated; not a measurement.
{"formula": "TiNbMoRh", "space_group": "P4mm", "property": "Bader charges", "method": {"name": "r²SCAN, with Bader's analysis of the density", "program": "our DFT code", "known_error": "In our tests on over 100 crystals, our DFT code's and VASP's mean charges of an element differed by 0.01 e in the median, and by about 0.3 e at most, in perchlorates, where our DFT code's match a calculation with all the electrons."}, "notes": ["A Bader charge is not an oxidation state: in a salt it's usually smaller, and in an alloy it also counts how the atoms share the space.", "Our own script averages the atoms' charges, and gives any maximum of the density on a bond between two like atoms of a non-metal or metalloid to those atoms.", "Electrons between the atoms, as in an electride, count as an atom's unless the density has a maximum there."], "structure": {"cell": {"a": 3.17, "c": 6.278}, "sites": [["Ti", "1a", 0, 0, 0], ["Nb", "1a", 0, 0, 0.4891], ["Mo", "1b", 0.5, 0.5, 0.2445], ["Rh", "1b", 0.5, 0.5, 0.7515]], "relaxed_in": "r²SCAN", "starting_structure": "a calculated one from the Alexandria database"}, "values": {"mean_charges_e": {"Ti": 1.29, "Nb": 0.85, "Mo": -0.8, "Rh": -1.34}, "mean_basin_volumes_Å3": {"Ti": 10.1, "Nb": 14.2, "Mo": 18.7, "Rh": 20.1}}, "ground_state": {"method": "r²SCAN", "program": "our DFT code", "energy_above_hull_meV_per_atom": 53, "magnetic_order": "none"}, "run_times": {"this_property": ["Our DFT code, r²SCAN single point with Bader charges (4 atoms, 3,388 k-points): 28 s on 4 vCPUs (AMD EPYC)."]}}